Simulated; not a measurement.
{"step": "HBr* → Br* + H*", "face": "TiSi(210)", "about": "Part of a network of reactions for the thermal atomic layer deposition of TiSi on itself. The slab was cut from the crystal at rev-vdW-DF2's lattice (a = 6.520, b = 3.632, c = 4.994 Å), and is 8.2 Å thick, with its lowest 56% of atoms held and Si outermost. In rev-vdW-DF2 it had the lowest surface energy of 38 endings of 9 low-index faces that aren't polar, each in its smallest cell, at chemical potentials midway between those of the film's equilibria with its two neighbouring solids. In rev-vdW-DF2's tests of this slab with Cl, CO and an adatom, a finer k-mesh than the energies' moved an energy of adsorption by up to 0.005 eV (0.3%), a wider cell (where the site was the same) by 0.006 eV (0.4%), and more held layers by 0.03 eV (1.6%), where the percentages are of those energies' mean size.", "method": "Plane-wave PAW DFT in our DFT code. rev-vdW-DF2 made the structures and vibrations, from starts that learned potentials proposed, and r²SCAN+rVV10, optB88-vdW and RPBE are single points on those structures. optB88-vdW is close kin to rev-vdW-DF2, so their agreement shows little, and RPBE has no dispersion, so it binds large fragments too weakly. A star marks what is adsorbed. Each fragment is alone in its cell on a clean face, where a film that grows is crowded and rough. Energies are electronic, with no zero-point energy unless they say so. The slab is Ti32Si32, with its lowest 36 atoms held, in a cell of 0.97 nm² by 25 Å, with a dipole correction. Its k-mesh is 2×2 shifted for structures and 3×3 shifted for energies, which are extrapolated from a Gaussian smearing of 0.2 eV. Each energy had a search for lower electronic states. rev-vdW-DF2's also tested for a magnet, and the other methods have spin only where it found one. Wavenumbers are with the slab held still, so by the reduced mass the stretch of a bond to one of its atoms is too low, by up to about half where that atom is much the lighter. Reactants and products are each at their lowest found, and apart, from runs that aren't among those timed here. Free molecules and solids were relaxed in rev-vdW-DF2 too, in cells and meshes of their own, and each method has one cutoff for them and the slab. Atoms count as bonded within 1.22 times the sum of their covalent radii plus 0.1 Å, and hollows of different stacking aren't told apart.", "search": "The learned potential PET-MAD began 18 scans and 40 guesses with the bonds half made, and refined the lowest, which it also tried at 24 other places. Another learned potential climbed from 32 copies of the lowest tops. DFT tried 3 of the lowest paths, and a lower one may exist. Moves between sites and conformers are taken to be faster than the step. One calculator jumped between all these structures, which is the likely cause of any warning on its trajectory's energy.", "known_errors": ["Against 15 barriers of small molecules on Ru, Rh, Ir and NiAl, derived from measurements (three are those of functionals that match molecular beams, one of them RPBE), the mean absolute error was 0.41 eV (46% of the mean size) in rev-vdW-DF2, 0.50 (55%) in r²SCAN+rVV10, 0.35 (39%) in optB88-vdW and 0.16 (18%) in RPBE. On average rev-vdW-DF2 put the 7 from the gas 0.56 eV (77%) too low, the 5 splittings on the surface 0.29 eV (31%) too low and the 3 recombinations 0.28 eV (22%) too high. In rev-vdW-DF2, 29 differences between them of over 0.2 eV (0.87 on average) were 58% off, and 86% had the right sign. So rev-vdW-DF2 missed our pass mark (0.2 eV and 25%, with differences under 50% off and 85% right in sign). RPBE met it. Trends between faces are barely tested. No measured case had a halogen, a precursor or a large ligand, or was on Mo or a silicide.", "A random 162 steps were searched again on PET-MAD alone, about three times as hard and from another seed. In rev-vdW-DF2 its top was over 0.1 eV lower (about 14% of a typical barrier) in 24, and that much higher in 11. Only 10 of the lower ones were converged saddles that lead to the products, and those were at most 0.5 eV lower.", "As a test of the program alone, VASP made r²SCAN+rVV10 single points on the same structures for 1099 steps of smaller fragments without spin. Its barriers differed from our DFT code's by a mean 0.004 eV (0.6% of their mean size), and by at most 0.03."], "outcome": "The top is a saddle that was converged on DFT's forces, with a negative curvature along its mode. DFT relaxations from its two sides gave the structures before and after it. Those could stop at 0.05 eV/Å, so either may be a shelf and no true minimum. The saddle's mode hardly changes the reacting Br–H distance, so it's mainly another motion, such as a turn, a slide or an approach to the slab.", "top_above_the_reactants_eV": {"rev-vdW-DF2": 0.05, "r²SCAN+rVV10": 0.04, "optB88-vdW": 0.05, "RPBE": 0.04, "range": "0.01 eV, of values near zero (0.01 eV without RPBE)"}, "top_above_the_free_molecule_eV": {"rev-vdW-DF2": -0.48, "r²SCAN+rVV10": -0.51, "optB88-vdW": -0.5, "RPBE": -0.06, "range": "0.45 eV, 116% of their mean size (0.03 eV without RPBE)", "signs": "agree"}, "reaction_energy_eV": {"rev-vdW-DF2": -1.27, "r²SCAN+rVV10": -1.31, "optB88-vdW": -1.31, "RPBE": -1.16, "range": "0.15 eV, 12% of their mean size (0.04 eV without RPBE)", "signs": "agree"}, "rates": {"about": "By transition-state theory, at kT/h over the highest in free energy of the top and the two sides, with no tunnelling, diffusion or count of equivalent paths. Where two fragments meet, a constant is per site, and is to be multiplied by both coverages. The adsorbate's atoms vibrate harmonically on a rigid slab, with imaginary modes and those under 50 cm⁻¹ raised to that, which understates the entropy of what is loosely bound.", "°C": [200, 300, 400], "forward": {"rev-vdW-DF2_zero_point_change_to_the_top_eV": -0.04, "rev-vdW-DF2_prefactor_over_the_top_at_300_°C_per_s": "8.3e+12", "log10_rate_constant_per_s": {"rev-vdW-DF2": [12.7, 12.8, 12.8], "r²SCAN+rVV10": [12.8, 12.8, 12.9], "optB88-vdW": [12.7, 12.8, 12.8], "RPBE": [12.8, 12.9, 12.9], "range": [0.1, 0.1, 0.1], "range_without_RPBE": [0.1, 0.0, 0.1]}}, "backward": {"rev-vdW-DF2_zero_point_change_to_the_top_eV": -0.03, "rev-vdW-DF2_prefactor_over_the_top_at_300_°C_per_s": "3.6e+13", "log10_rate_constant_per_s": {"rev-vdW-DF2": [-0.2, 2.2, 4.0], "r²SCAN+rVV10": [-0.7, 1.9, 3.7], "optB88-vdW": [-0.7, 1.9, 3.7], "RPBE": [1.0, 3.3, 4.9], "range": [1.7, 1.4, 1.2], "range_without_RPBE": [0.5, 0.3, 0.3]}}, "from_the_gas": {"about": "Of an ideal gas that is trapped at every collision, and then either leaves or takes this step, on 15 sites a nm².", "collisions_per_site_and_s_at_10_Pa": [9000.0, 8200.0, 7500.0], "log10_chance_per_collision": {"rev-vdW-DF2": [0.0, 0.0, 0.0], "r²SCAN+rVV10": [0.0, 0.0, 0.0], "optB88-vdW": [0.0, 0.0, 0.0], "RPBE": [-1.3, -1.3, -1.2], "range": [1.3, 1.3, 1.2], "range_without_RPBE": [0.0, 0.0, 0.0]}}}, "in_rev-vdW-DF2": {"apart": {"HBr*": "Br to 1 Ti", "Br*": "Br to 1 Ti", "H*": "H to 1 Si and 2 Ti"}, "along_the_path": {"before": {"eV_against_the_top_on_the_structures_mesh": -0.05, "parting_Br1–H2_Å": 1.46, "bonded": "Br to 1 Ti"}, "top": {"eV_against_the_top_on_the_structures_mesh": 0.0, "parting_Br1–H2_Å": 1.46, "bonded": "Br to 1 Ti"}, "after": {"eV_against_the_top_on_the_structures_mesh": -1.26, "parting_Br1–H2_Å": 2.82, "bonded": "Br to 1 Ti; H to 1 Si and 2 Ti"}}, "at_the_top": {"bonds_to_the_slab_Å": {"Br1–Ti(s)": [2.82]}, "own_bonds_Å": {"Br1–H2": 1.46}, "bader_charge_e": -0.03, "bader_charges_e": {"Br1": -0.18, "H2": 0.15}, "work_function_eV": {"clean": 4.59, "with_it": 4.29}, "d_band_centre_of_the_bonded_atoms_when_clean_eV": 0.99, "largest_move_of_a_slab_atom_Å": 0.1, "wavenumbers_cm-1": "332i 30 57 84 195 2193", "structure_Å": "Br1 0.00 0.00 2.49; H2 1.19 0.83 2.28; Ti(s) 0.19 -0.17 -0.32"}}, "notes": ["No barrier was sought between the gas and its adsorbed state."], "run_times": ["a search for a fragment's poses with the learned potential PET-MAD (66 atoms): 115 s on 16 vCPUs (AMD EPYC).", "a search for a step's saddles with the learned potential PET-MAD (66 atoms): 1,092 s on 16 vCPUs (AMD EPYC).", "rev-vdW-DF2 search for a saddle and its ends in our DFT code, with the learned potential PET-MAD choosing the steps, 2 runs (66 atoms): 745 to 750 s each on 16 vCPUs (AMD EPYC, Intel Xeon).", "rev-vdW-DF2 relaxation of a slab in our DFT code (64 atoms): 52 s on 16 vCPUs (Intel Xeon).", "rev-vdW-DF2 single point on a slab in our DFT code, with a search for lower electronic states, 3 runs (64 to 66 atoms): 60 to 327 s each on 16 vCPUs (AMD EPYC, Intel Xeon).", "r²SCAN+rVV10 single point on a slab in our DFT code, with a search for lower electronic states, 2 runs (64 to 66 atoms): 149 to 346 s each on 16 vCPUs (Intel Xeon).", "optB88-vdW single point on a slab in our DFT code, with a search for lower electronic states, 2 runs (64 to 66 atoms): 29 to 72 s each on 16 vCPUs (AMD EPYC, Intel Xeon).", "RPBE single point on a slab in our DFT code, with a search for lower electronic states, 2 runs (64 to 66 atoms): 21 to 32 s each on 16 vCPUs (AMD EPYC, Intel Xeon).", "searches for saddles and their ends with a learned potential, and not DFT (66 atoms): 18 s on one shared H100.", "rev-vdW-DF2 force constants of an adsorbate by finite differences in our DFT code (66 atoms): 187 s on 16 vCPUs (AMD EPYC)."]}